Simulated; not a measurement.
{"formula": "Ba5In4", "space_group": "C2/m", "property": "plasma frequency and Fermi velocity", "method": {"name": "r²SCAN", "program": "The DFT code and BoltzTraP2 26.3.1", "known_error": "In our tests on 28 metals, its plasma frequencies missed the measured ones by 13% in the median and were mostly too high, most of all in the magnets Fe and FeSn, at 1.7 and 2.6 times the measured."}, "notes": ["BoltzTraP2 interpolated the bands from 1101 irreducible k-points. The sums over the Fermi surface are at 300 K, without spin–orbit coupling. The plasma frequency is Drude's, unscreened. All electrons are taken to have one mean free path λ, which isn't calculated. Correlations that make electrons heavier are left out."], "values": {"plasma_frequency_eV": 1.99, "rms_fermi_velocity_1e5_m_per_s": 2.97, "resistivity_times_mean_free_path_1e-16_ohm_m2": 38.9, "lowest_plasma_frequency_eV": 1.82, "highest_plasma_frequency_eV": 2.28, "resistivity_times_mean_free_path_along_best_axis_1e-16_ohm_m2": 32.8, "resistivity_times_mean_free_path_along_worst_axis_1e-16_ohm_m2": 44.6}, "structure": {"cell": {"a": 11.292, "b": 5.821, "c": 12.063, "beta": 109.46}, "sites": [["Ba", "2a", 0, 0, 0], ["Ba", "4i", 0.1046, 0, 0.398], ["Ba", "4i", 0.2666, 0, 0.8165], ["In", "4i", 0.4001, 0, 0.142], ["In", "4i", 0.4074, 0, 0.3823]], "relaxed_in": "r²SCAN", "starting_structure": "a calculated one from the Alexandria database"}, "ground_state": {"method": "r²SCAN", "program": "dft", "energy_above_hull_meV_per_atom": 32, "magnetic_order": "none"}, "notes_on_the_results": {"notes": ["The plasma frequency is 2.28 eV at 5° from c and 1.82 across that direction, with a root mean square of 1.99. On their own k-mesh, these sums have 0.71 states per eV and atom at the Fermi level.", "The resistivity times λ is 32.8 × 10⁻¹⁶ Ω m² at 2° from c, 41.5 along b and 44.6 at 2° from the normal to the bc plane, with a harmonic mean of 38.9."]}, "run_times": {"this_property": ["r²SCAN single point with band energies, 7 runs (9 atoms, 128 k-points): from 10 s (bands at 59 k-points) to 48 s (bands at 1,101 k-points) on 16 vCPUs (AMD EPYC), summing to 2.6 min.", "BoltzTraP2, band interpolation and Boltzmann transport, 4 runs (9 atoms): from 3 s (6 bands, 164 irreducible k-points) to 8 s (6 bands, 1,101 irreducible k-points) on 4 vCPUs (AMD EPYC), summing to 19 s.", "Together these used 43 vCPU-minutes."]}}